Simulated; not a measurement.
{"formula": "ScHfRu", "space_group": "Amm2", "property": "Mössbauer parameters", "of": {"nucleus": "99Ru"}, "method": {"name": "r²SCAN", "program": "dft", "known_error": "In our tests its isomer shifts missed 11 measured ones by 0.06 mm/s on average, of a range of 1.9."}, "notes": ["The parameters are for atoms at rest. Velocities are for the γ ray of 89.4 keV. The coupling is eQVzz, for the excited level's tabulated quadrupole moment Q of +231 mb (Stone, IAEA, INDC(NDS)-0833, 2021). A site's number counts its element's sites in the structure's order.", "The isomer shift is against Ru metal, from the density at the nucleus by a straight line that is fitted to the measured shifts of 11 sites. Four of those are complex ions, which we calculated in salts of our own choice. We haven't compared this nucleus's calculated couplings with measured ones.", "Spin–orbit coupling is left out, which can move the gradients at and beside Hf. In our tests it moved some heavy elements' by next to nothing, and Bi's in Bi₂Se₃ by over half."], "structure": {"cell": {"a": 4.759, "b": 3.286, "c": 14.396}, "sites": [["Sc", "2a", 0, 0, 0], ["Sc", "2b", 0.5, 0, 0.1454], ["Hf", "2a", 0, 0, 0.2961], ["Hf", "2b", 0.5, 0, 0.4457], ["Ru", "2a", 0, 0, 0.6491], ["Ru", "2b", 0.5, 0, 0.804]], "relaxed_in": "r²SCAN", "starting_structure": "a calculated one from the Alexandria database"}, "values": {"sites": {"Ru1": {"isomer_shift_mm_per_s": -0.07, "quadrupole_coupling_mm_per_s": -0.36, "Vzz_1e21_V_per_m2": -4.61, "asymmetry": 0.74, "Vzz_axis": "along a"}, "Ru2": {"isomer_shift_mm_per_s": -0.01, "quadrupole_coupling_mm_per_s": -0.44, "Vzz_1e21_V_per_m2": -5.71, "asymmetry": 0.32, "Vzz_axis": "along a"}}, "mean_isomer_shift_mm_per_s": -0.04}, "ground_state": {"method": "r²SCAN", "program": "dft", "energy_above_hull_meV_per_atom": 87, "magnetic_order": "none"}, "notes_on_the_results": {"notes": ["By Löwdin's projections, Ru1's d orbitals hold 7.53 electrons, and dxy + dx²−y² − (dxz + dyz)/2 − dz² is −0.07, with z along the axis of Vzz; Ru2's d orbitals hold 7.46 electrons, and dxy + dx²−y² − (dxz + dyz)/2 − dz² is 0.00, with z along the axis of Vzz. These counts move charge from anions to cations, so they compare only between sites with like neighbours, and to about 0.03 electron. A positive imbalance makes Vzz more positive, but uneven p orbitals, which aren't counted, often outweigh it."]}, "run_times": {"this_property": ["r²SCAN single point with electric field gradients, 2 runs (6 atoms): 22 s (1,800 k-points) and 50 s (3,600 k-points) on 16 vCPUs.", "r²SCAN single point (6 atoms, 864 k-points): 61 s on 4 vCPUs (Intel Xeon).", "Together these used 23 vCPU-minutes."]}}